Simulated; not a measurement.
{"formula": "Sr3P2", "space_group": "Ia-3", "property": "electric field gradients and quadrupole couplings", "method": {"name": "r²SCAN+rVV10", "program": "dft", "known_error": "In our tests on 74 crystals, 83 quadrupole couplings of various elements lay typically 10% from the measured ones, and within 25% four times in five, though small ones can be far off."}, "notes": ["The gradients are for atoms at rest. Vzz is the tensor's principal value of largest size. A coupling is the size of eQVzz/h, for the isotope's tabulated quadrupole moment Q (Stone, IAEA, INDC(NDS)-0833, 2021). A site's number counts its element's sites in the structure's order.", "The remaining notes are on the crystal's structure and ground state.", "The gap in r²SCAN+rVV10 is typically 20 to 30% too narrow, by our tests."], "caution": "The crystal's structure or ground state is in some doubt; see the notes after the results.", "values": {"sites": {"Sr": {"Vzz_1e21_V_per_m2": -5.6, "asymmetry": 0.6, "Vzz_axis": "at 12° to its shortest bond (to P)", "isotope": "87Sr", "quadrupole_coupling_size_MHz": 41.3, "highest_NQR_line_MHz": 6.68}, "P1": {"Vzz_1e21_V_per_m2": 2.65, "asymmetry": 0.0}, "P2": {"Vzz_1e21_V_per_m2": -1.19, "asymmetry": 0.27}}}, "structure": {"cell": {"a": 14.187}, "sites": [["Sr", "48e", 0.0967, 0.1392, 0.6321], ["P", "8a", 0, 0, 0], ["P", "24d", 0.287, 0, 0.25]], "relaxed_in": "r²SCAN+rVV10", "starting_structure": "a guess, made by putting other elements into another crystal's structure, and relaxing or resizing it with learned potentials"}, "ground_state": {"method": "r²SCAN+rVV10", "program": "dft", "energy_above_hull_meV_per_atom": 28, "magnetic_order": "none"}, "notes_on_the_results": {"notes": ["The remaining notes are on the crystal's structure and ground state.", "The crystal lies 28 meV per atom above another structure of this formula, one from the Materials Project in space group I-42d."]}, "run_times": {"this_property": ["r²SCAN+rVV10 single point with electric field gradients (40 atoms, 3×3×3 k-mesh): 17 s on 16 vCPUs (AMD EPYC)."]}}